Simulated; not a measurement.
{"formula": "Rb2Bi2(SeO3)3F2", "space_group": "Cm", "property": "point defect", "of": {"defect": "Ba on Rb's site", "site": ["Rb", "2a", 0.4246, 0, 0.3419]}, "method": {"name": "r²SCAN supercell at one k-point, searched from several starting structures in PBEsol, corrected for its size, and set against HSE06's band edges", "program": "VASP 6.6.1, with our DFT code for the band edges and the permittivity, and pydefect 0.10.1 for the correction"}, "notes": ["Charges from +1 to −1 were calculated, in a supercell of 54 atoms whose images lie 9.8 Å apart. There, at one mean-value k-point, away from Γ, VASP relaxed twelve defect structures with PBEsol, and then, with r²SCAN, the best at each charge that the defect held. A relaxation stops, often at its first step in the second functional, once it is predicted to gain under 4 meV more in the first or 8 meV in the second, and that gain is counted. One that runs out of steps may have up to 50 meV left. The size correction (after Kumagai and Oba) uses a static permittivity of 11 to 39 by axis. Of two sites it is on the one that is lowest at a charge of +1, by 0.23 eV in PBEsol. Its other charges were started only there, and on another site its levels may differ.", "This Ba has its usual valence at a charge of +1, so at −1 the last electrons may be trapped on the host's atoms beside it. Only the nearest neighbours are listed, so longer bonds may be left out. In such a compound of Bi, HSE06's gap may be too wide as well as too narrow, and the levels' depths err with it. The edges' error also passes into the formation energies of charged states, and of those with a shallow or localised carrier.", "The remaining notes are on the crystal's structure and ground state.", "With spin–orbit coupling a gap in r²SCAN is usually too narrow, so it needn't be nearer the real one than the gap without."], "caution": "Some of these results are doubtful; see the notes after them.", "values": {"host_band_gap_eV": 4.53, "stable_charges": [1], "further_charges_may_be_stable": true, "transition_levels": [], "formation_energy_with_fermi_level_at_valence_band_top_eV": {"+1": -1.86}, "formation_energy_with_fermi_level_in_mid_gap_eV": 0.4, "growth_for_these_energies": {"favours_the_defect": "most", "chemical_potentials_from_elements_at_0_K_eV": {"Ba": -6.49, "Rb": -3.12}, "in_equilibrium_with": ["elemental Se", "solid Ba₄Bi₃F₁₇ from the Materials Project", "solid BaSeO₃ from the Materials Project", "solid Bi₂(SeO₃)₃ from the Materials Project", "solid Bi₂O₂(SeO₃) from the Materials Project"]}}, "structure": {"cell": {"a": 13.189, "b": 5.971, "c": 7.719, "beta": 92.91}, "sites": [["Rb", "2a", 0, 0, 0], ["Rb", "2a", 0.4246, 0, 0.3419], ["Bi", "2a", 0.1151, 0, 0.5226], ["Bi", "2a", 0.7115, 0, 0.1821], ["Se", "2a", 0.3088, 0, 0.8973], ["Se", "2a", 0.6117, 0, 0.7498], ["Se", "2a", 0.8432, 0, 0.5623], ["O", "2a", 0.1878, 0, 0.8135], ["O", "2a", 0.5843, 0, 0.9635], ["O", "2a", 0.9415, 0, 0.4246], ["O", "4b", 0.0378, 0.2849, 0.6683], ["O", "4b", 0.2723, 0.2842, 0.4775], ["O", "4b", 0.3092, 0.2237, 0.0357], ["F", "4b", 0.0973, 0.2522, 0.2669]], "relaxed_in": "r²SCAN", "starting_structure": "a measured one from the Crystallography Open Database"}, "ground_state": {"method": "r²SCAN", "program": "our DFT code", "energy_above_hull_meV_per_atom": 0, "magnetic_order": "none"}, "notes_on_the_results": {"notes": ["Aligned by the mean electrostatic potential, HSE06's valence-band top lies 0.51 eV below r²SCAN's, and its conduction-band bottom 0.27 eV above r²SCAN's, whose gap is 3.75 eV with the supercell's settings. These values leave out spin–orbit coupling, which narrows the ground state's gap by 0.69 eV. Unless it is said below, a deep level stays put while those edges move, so its depth changes by that edge's shift.", "At a charge of +1, it has 2 F at 2.70 Å and 8 O at 2.75 to 3.07 Å, where Rb had 2 F at 2.80 Å and 8 O at 2.87 to 3.14 Å. At a charge of −1, it has 8 O at 2.59 to 3.09 Å and 2 F at 2.72 to 2.82 Å, where Rb had 2 F at 2.80 Å and 8 O at 2.87 to 3.14 Å, and one O atom has moved 0.9 Å off its site.", "At a charge of −1, but for the move of the conduction-band bottom to HSE06's, electrons are bound hardly more deeply than in the perfect crystal, if at all, and may lie on the host. So that charge isn't counted. Whether a charge more negative than +1 is stable isn't known, since that turns on an energy that this method can't give.", "These numbers aren't settled, and are only for information. With the Fermi level at the valence-band top, the formation energy came out at 1.68 eV at a charge of 0 and 4.15 eV at −1. Counted from the valence-band top, the runs put the level (+1/−1) at 3.01 eV.", "F₂ and O₂ are taken as no richer than at 1000 K and 1 bar, and all else is at 0 K. With the Fermi level less than 1.86 eV above the valence-band top its energy is below zero, so it would form until it had pushed the Fermi level back.", "The remaining notes are on the crystal's structure and ground state.", "Without spin–orbit coupling, a wide gap in r²SCAN of an oxide of Bi is typically within about 10% of the measured edge of absorption."], "on_the_method": {"known_error": "Twenty donors' levels were 0.15 eV from measured ones on average, but the seven deeper than 0.1 eV were 0.4 off and the worst 1.4; formation energies were 0.5 eV off for Schottky and Frenkel pairs, nearly all in halides, and a like calculation of neutral oxygen vacancies was 0.8 eV off."}}, "run_times": {"this_property": ["Our DFT code, r²SCAN single point (18 atoms, 36 k-points): 13 s on 4 vCPUs (AMD EPYC).", "Our DFT code, HSE06 single point with band energies (18 atoms, 30 k-points, bands at 3 k-points): 82 s on 16 vCPUs (AMD EPYC).", "Our DFT code, r²SCAN single point with band energies (18 atoms, 75 k-points, bands at 4 k-points): 53 s on 4 vCPUs (Intel Xeon).", "Our DFT code, r²SCAN DFPT Γ-point phonons, permittivity and Born charges with their ground state (18 atoms, 36 k-points, further k-points of its own for the field's response): 70 s on 16 vCPUs (AMD EPYC).", "pydefect, finite-size charge corrections, 11 runs: 2 to 3 s each on 4 vCPUs, summing to 27 s.", "Its runs, timed or not, include those on the perfect crystal, and any on an element, but not those behind its hull of competing phases."]}}